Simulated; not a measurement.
{"formula": "KNbF6", "space_group": "P4_2/mcm", "property": "lattice thermal conductivity", "of": {"temperature_K": 300}, "method": {"name": "harmonic phonons by finite displacements in r²SCAN", "program": "Our DFT code for the forces and phonopy 4.13 for the interpolation, with our own scripts for the force constants and sums", "known_error": "In our tests of r²SCAN, 11 of 136 crystals with a measured structure had an imaginary mode, and in 7 crystals whose lowest mode was at 20i to 73i cm⁻¹, VASP's lay within 9 cm⁻¹ of it."}, "notes": ["The remaining notes are on the crystal's structure and ground state.", "The gap of a halide in r²SCAN is typically 25 to 35% too narrow, by our tests."], "caution": "Some of these results are doubtful; see the notes after them.", "values": {"conductivity_W_per_m_K": null}, "structure": {"cell": {"a": 5.262, "c": 9.673}, "sites": [["K", "2b", 0, 0, 0.25], ["Nb", "2c", 0.5, 0.5, 0], ["F", "4i", 0.2429, 0.2429, 0], ["F", "8o", 0.3181, 0.3181, 0.362]], "relaxed_in": "r²SCAN", "starting_structure": "a calculated one from the Materials Project"}, "ground_state": {"method": "r²SCAN", "program": "our DFT code", "energy_above_hull_meV_per_atom": 0, "magnetic_order": "none"}, "notes_on_the_results": {"notes": ["No conductivity was calculated, since the Boltzmann equation needs every phonon to be real.", "There are imaginary modes at 3 of the 6 wavevectors that were calculated. The lowest calculated mode is 26i cm⁻¹ at M. It has 99% of its kinetic energy on F. F moves furthest. So the crystal would distort at 0 K, unless zero-point motion prevents it. Heat can make such a structure stable, which harmonic phonons can't show.", "The remaining notes are on the crystal's structure and ground state.", "The crystal's relaxation began in space group P-4c2 with 16 atoms in the primitive cell, and ended within 0.03 Å of the higher symmetry of space group P4_2/mcm."]}, "run_times": {"this_property": ["Our DFT code, r²SCAN single point, 11 runs (16 atoms, 64 k-points): 14 to 25 s each on 4 vCPUs (AMD EPYC), summing to 4.1 min.", "Our DFT code, r²SCAN single point, 27 runs (32 atoms, 32 k-points): 10 to 19 s each on 16 vCPUs (AMD EPYC), summing to 6.8 min.", "Our DFT code, r²SCAN DFPT permittivity and Born charges with their ground state (16 atoms, 36 k-points, further k-points of its own for the field's response): 19 s on 4 vCPUs (Intel Xeon 6975P-C).", "phonopy, phonon spectrum and thermal properties from given force constants (16 atoms): 3 s on 4 vCPUs (AMD EPYC).", "phonopy, phonon density of states from given force constants (16 atoms): 2 s on 4 vCPUs (AMD EPYC).", "Together these used 2.1 vCPU-hours."]}}